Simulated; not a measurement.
{"formula": "Ca2ZnBiAs", "space_group": "P2_1/m", "property": "relaxed structure and formation energy", "method": {"name": "r²SCAN+rVV10", "program": "our DFT code", "known_error": "On compounds with a large volume per atom in our tests, it missed measured formation enthalpies by 0.06 eV per atom and volumes by 1.7% on average. Its competing phases and elements may have used any of our builds. Put on one zero, their energies agreed within 0.13 meV per atom in nine of ten, but about one magnetic run in fifty ended in another state."}, "notes": ["A learned potential took the relaxation's first steps, and DFT finished it. No distortion of lower symmetry was looked for, except any that an order of spins or orbitals brings, so the crystal may be unstable against one.", "The values with spin–orbit coupling rest on a further run, with no atom moved. All the others leave it out. In our tests on six compounds, our DFT code and VASP differed by 0.01 eV per atom on average in the coupling's effect on the formation energy.", "The hull is built from a list of measured and predicted phases of these elements, in the same method. Most of those were relaxed by a learned potential and then loosely by DFT, which in a few left the potential's cell as it was.", "Without spin–orbit coupling, which lowers free atoms of Tl, Pb, Bi and Po, the cohesive energy is too high.", "A label such as Ca1 counts that element's sites, in the structure's order.", "Our list of phases has no other structure of this formula, so none was compared.", "Without spin–orbit coupling, the gap in r²SCAN+rVV10 of a compound of Pb, Bi or Po can be far wider than the real one, as it is in PbTe and Bi₂Te₃.", "With spin–orbit coupling a gap in r²SCAN+rVV10 is usually too narrow, so it needn't be nearer the real one than the gap without."], "caution": "Some of these results are doubtful; see the notes after them.", "structure": {"cell": {"a": 7.471, "b": 4.366, "c": 8.913, "beta": 105.8}, "sites": [["Ca", "2e", 0.1857, 0.25, 0.3964], ["Ca", "2e", 0.2244, 0.25, 0.9764], ["Zn", "2e", 0.511, 0.25, 0.7321], ["Bi", "2e", 0.7073, 0.25, 0.302], ["As", "2e", 0.8354, 0.25, 0.8213]], "relaxed_in": "r²SCAN+rVV10", "before_relaxation": {"source": "a calculated one from the Alexandria database", "space_group": "P2_1/m", "cell": {"a": 7.593, "b": 4.415, "c": 9.015, "beta": 105.88}, "sites": [["Ca", "2e", 0.1862, 0.25, 0.3967], ["Ca", "2e", 0.2229, 0.25, 0.9784], ["Zn", "2e", 0.5112, 0.25, 0.7333], ["Bi", "2e", 0.7096, 0.25, 0.3007], ["As", "2e", 0.8368, 0.25, 0.8202]]}}, "values": {"formation_energy_eV_per_atom": -0.916, "energy_above_hull_meV_per_atom": 63, "cohesive_energy_eV_per_atom": 3.26, "band_gap_eV": 0.47, "gap_is_direct": false, "least_direct_gap_eV": 0.62, "density_g_per_cm3": 5.1, "volume_Å3_per_atom": 27.97, "magnetic_order": "none", "formation_energy_with_spin_orbit_eV_per_atom": -0.903, "band_gap_with_spin_orbit_eV": 0.33, "least_direct_gap_with_spin_orbit_eV": 0.5, "dimensions_of_bonding": 3, "is_polar": false, "nearest_neighbours_Å": {"Zn–As": 2.34, "Zn–Bi": 2.69, "Ca–As": 2.86}, "neighbours": {"Ca1": "2 As at 2.90 Å (98° apart), 1 Zn at 3.30 Å and 3 Bi (2 at 3.39 and 1 at 3.44 Å)", "Ca2": "3 As (1 at 2.86 and 2 at 2.94 Å), 1 Zn at 3.44 Å and 2 Bi at 3.45 Å [1 more Bi at 3.97 Å]", "Zn": "1 As at 2.34 Å and 2 Bi at 2.69 Å", "Bi": "2 Zn at 2.69 Å (108° apart) and 5 Ca (2 at 3.39, 1 at 3.44 and 2 at 3.45 Å) [1 more Ca at 3.97 Å]", "As": "1 Zn at 2.34 Å and 5 Ca (1 at 2.86, 2 at 2.90 and 2 at 2.94 Å) [AsZnCa₅ octahedron, angles 82 to 101°]"}, "shortest_distances_of_other_pairs_Å": {"Ca–Ca": 3.83}, "lowest_mixture_of_other_formulas": [{"formula": "Ca2ZnAs2", "space_group": "Cmc2_1", "share_of_atoms": 0.496, "formation_energy_eV_per_atom": -1.164, "structure_is_by_analogy": true}, {"formula": "Ca9Zn4Bi9", "space_group": "Pbam", "share_of_atoms": 0.489, "formation_energy_eV_per_atom": -0.812, "structure_is_from": "the Materials Project"}, {"formula": "Ca4Zn51", "space_group": "R-3", "share_of_atoms": 0.011, "formation_energy_eV_per_atom": -0.193, "structure_is_from": "the Materials Project"}, {"formula": "CaZn2As2", "space_group": "P-3m1", "share_of_atoms": 0.004, "formation_energy_eV_per_atom": -0.802, "structure_is_from": "the Materials Project"}], "energy_above_that_mixture_meV_per_atom": 63}, "notes_on_the_results": {"notes": ["With a gap as narrow as this crystal's, r²SCAN+rVV10 can put the wrong valley lowest, as it does in Ge.", "Through its 2 As, Ca1 shares an edge with 1 Ca, and corners with 6 Ca (Ca–As–Ca 98 to 169°). Through its 3 As, Ca2 shares edges with 3 Ca, and corners with 6 Ca (Ca–As–Ca 96 to 169°). That count leaves out Zn and Bi.", "The formation energy is relative to fcc Ca, hcp Zn, rhombohedral Bi and grey As.", "No moments survive from a start with parallel spins.", "The band gap is indirect, from Γ to a point near k = (0.28, 0.49, −0.12). The least direct gap lies at Γ. Here k is in the reciprocal axes of the conventional cell.", "Spin–orbit coupling changes the gap by at most a third, and on average narrows the direct gaps by under a third of the least one, so the bands are taken not to be inverted by it."]}, "run_times": {"relaxation_and_ground_state": ["The learned potential PET-MAD, first guess at the structure, which DFT may not use (10 atoms): 14 s on 4 vCPUs (AMD EPYC).", "Our DFT code, r²SCAN+rVV10 single point, 2 runs (10 atoms): 10 s (48 k-points) and 18 s (36 k-points, spin-polarised) on 4 vCPUs (AMD EPYC).", "Our DFT code, r²SCAN+rVV10 single point, 2 runs (10 atoms): 8 s (192 k-points) and 11 s (140 k-points) on 16 vCPUs (AMD EPYC).", "Our DFT code, r²SCAN+rVV10 relaxation (10 atoms, 72 k-points, 6 steps): 26 s on 16 vCPUs (AMD EPYC).", "Our DFT code, r²SCAN+rVV10 single point with band energies (10 atoms, 80 k-points, bands at 119 k-points): 21 s on 16 vCPUs (AMD EPYC).", "Our DFT code, r²SCAN+rVV10 single point with band energies, 3 runs (10 atoms, 80 k-points, bands at 15 k-points): 14 to 21 s each on 4 vCPUs (AMD EPYC), summing to 54 s.", "Our DFT code, r²SCAN+rVV10+SOC single point with band energies, 2 runs (10 atoms, 48 k-points): 18 s (with a search for the band edges over many further k-points) and 20 s (bands at 15 k-points) on 16 vCPUs (AMD EPYC).", "Together these used 34 vCPU-minutes."]}}